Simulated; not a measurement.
{"formula": "Hg5I2", "space_group": "C2/m", "property": "band gap under pressure", "method": {"name": "r²SCAN+rVV10, from cells of slightly less and more volume with the shape and atoms relaxed, at 0 K", "program": "dft", "known_error": "In our tests of r²SCAN on nine mostly stiff crystals without moments, the gap's dE/d ln V was on average 1.0 eV from the measured one and its dE/dP 7 meV per GPa, though a soft crystal's error per GPa can be many times that."}, "notes": ["The slopes leave out spin–orbit coupling, which can change them.", "The remaining notes are on the crystal's structure and ground state.", "Without spin–orbit coupling, a narrow gap in r²SCAN+rVV10 of a compound of Sb, Te, Hg or Tl can be too wide as well as too narrow.", "With spin–orbit coupling a gap in r²SCAN+rVV10 is usually too narrow, so it needn't be nearer the real one than the gap without."], "values": {"gap_slope_with_pressure_meV_per_GPa": -263, "gap_slope_with_log_volume_eV": 5.53, "least_direct_gap_slope_with_log_volume_eV": 5.46, "hydrostatic_bulk_modulus_GPa": 21.1}, "structure": {"cell": {"a": 11.493, "b": 6.673, "c": 6.926, "beta": 124.67}, "sites": [["Hg", "2a", 0, 0, 0], ["Hg", "4e", 0.25, 0.25, 0], ["Hg", "4i", 0.1267, 0, 0.5396], ["I", "4i", 0.3929, 0, 0.628]], "relaxed_in": "r²SCAN+rVV10", "starting_structure": "a calculated one from the Alexandria database"}, "ground_state": {"method": "r²SCAN+rVV10", "program": "dft", "energy_above_hull_meV_per_atom": 17, "band_gap_eV": 0.68, "band_gap_with_spin_orbit_eV": 0.52, "magnetic_order": "none"}, "notes_on_the_results": {"notes": ["With 2% less and more volume (steps of 0.02 in ln V), and the shape and atoms relaxed, the pressure changes by +0.45 and −0.39 GPa, which is a bulk modulus of 21.1 GPa. Each 1% of volume changes a by 0.14%, b by 0.43% and c by 0.33%, and the angles too.", "The r²SCAN+rVV10 gap changes by −114 meV when squeezed and by +107 meV when stretched, so dE/d ln V is 5.53 eV and dE/dP is −262.7 meV per GPa.", "The least direct gap changes by −111 meV when squeezed and by +108 meV when stretched, so its dE/d ln V is 5.46 eV and its dE/dP is −259.0 meV per GPa."]}, "run_times": {"this_property": ["r²SCAN+rVV10 relaxation in a fixed cell, 7 runs (7 atoms, 192 k-points): from 9 s (1 step) to 21 s (4 steps) on 16 vCPUs (Intel Xeon), summing to 1.7 min.", "r²SCAN+rVV10 single point with band energies, 2 runs (7 atoms, 5×5×5 k-mesh): 7 s (bands at 61 k-points) and 8 s (bands at 53 k-points) on 16 vCPUs (Intel Xeon).", "r²SCAN+rVV10 single point with band energies (7 atoms, 5×5×5 k-mesh, bands at 53 k-points): 39 s on 4 vCPUs (Intel Xeon).", "Together these used 33 vCPU-minutes."]}}